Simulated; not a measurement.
{"formula": "SrNiGe", "space_group": "Pnma", "property": "electron–phonon coupling and superconductivity", "method": {"name": "Harmonic phonons and their coupling to the electrons by linear response in r²SCAN, without spin–orbit coupling, and then the isotropic Eliashberg equations, with an assumed μ* of 0.13, the conventional value (arXiv:cond-mat/9604124), which we take at the phonons' root mean square energy", "program": "dft", "known_error": "In our tests on 39 superconductors it gave 0.3 to 5.5 times the measured transition temperature, and typically 1.3 times, on 20 its λ was typically 1.5 times the value inferred from experiment, and a few metals that hardly superconduct, or don't, got transitions of up to 12 K."}, "notes": ["The mesh of phonons stands for a supercell 11 Å wide. The electrons' smearing of 0.4 eV, with which the phonons were calculated, can hide a weak charge-density wave. For the sums over the Fermi surface, the phonons and their coupling were interpolated onto a much denser mesh.", "A transition temperature of zero means that none was found down to 0.1 K."], "values": {"electron_phonon_coupling_lambda": 0.33, "lambda_by_the_element_that_moves": {"Sr": 0.13, "Ni": 0.09, "Ge": 0.11}, "three_lowest_branches_share_of_lambda_percent": 14, "most_strongly_coupled_share_of_the_zone_that_gives_half_of_lambda_percent": 43, "superconducting_temperature_K": 0.0, "superconducting_temperature_at_other_mu_star_K": {"0.10": 0.14, "0.16": 0}, "superconducting_temperature_anisotropic_K": 0.0, "sommerfeld_coefficient_with_phonon_enhancement_mJ_per_K2_per_mol_of_formula_units": 5.0, "states_of_both_spins_at_fermi_level_per_eV_per_atom": 0.54, "plasma_energy_eV": 2.5, "root_mean_square_fermi_speed_1e6_m_per_s": 0.31, "coupling_weighted_logarithmic_mean_phonon_energy_meV": 13, "coupling_weighted_root_mean_square_phonon_energy_meV": 16, "lambda_times_mean_square_phonon_energy_meV2": 86, "phonon_energy_below_which_half_of_lambda_lies_meV": 12, "highest_phonon_energy_meV": 40}, "structure": {"cell": {"a": 5.72, "b": 4.142, "c": 11.416}, "sites": [["Sr", "4c", 0.1199, 0.25, 0.1443], ["Ni", "4c", 0.0992, 0.25, 0.4563], ["Ge", "4c", 0.3656, 0.25, 0.8733]], "relaxed_in": "r²SCAN", "starting_structure": "a measured one from the Crystallography Open Database"}, "ground_state": {"method": "r²SCAN", "program": "dft", "energy_above_hull_meV_per_atom": 0, "magnetic_order": "none"}, "notes_on_the_results": {"notes": ["With an eighth of the points on the mesh for the Fermi surface, λ comes out 1% higher. The full mesh's density of states is within 3% of the converged one. The phonons' own mesh wasn't refined. At q = (0, 0, 0.5), q = (0, 0.5, 0), q = (0, 0.5, 0.5), q = (0.5, 0, 0.5), q = (0.5, 0.5, 0) and q = (0.5, 0.5, 0.5) in the reciprocal axes of the cell that is given, where a distortion would double the primitive cell, the phonons are merely interpolated, so an instability there could be missed."]}, "run_times": {"this_property": ["r²SCAN single point, 2 runs (12 atoms): 7 s (32 k-points) and 45 s (324 k-points) on 4 vCPUs.", "r²SCAN relaxation (12 atoms, 140 k-points, 2 steps): 18 s on 4 vCPUs (Intel Xeon 6975P-C).", "r²SCAN DFPT electron–phonon coupling with its ground state, Boltzmann resistivity and Eliashberg equations (12 atoms, 162 k-points, 6-point q-mesh, 3,072-point fine k- and q-mesh): 41 min on 60 vCPUs (Intel Xeon).", "Together these used 41 vCPU-hours."]}}